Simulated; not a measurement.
{"formula": "C12H18MoN4O4", "space_group": "Cc", "property": "band gap", "method": {"name": "HSE06, without phonons or spin–orbit coupling, but for the values that name the coupling", "program": "dft", "known_error": "In our tests on crystals of molecules or rare-gas atoms, HSE06's gap was 2 to 4.6 eV narrower than our G₀W₀'s and 3.8 narrower than one measured band gap, though 0.3 above one edge of absorption."}, "notes": ["Coordinates of k are in the reciprocal axes of the conventional cell."], "values": {"band_gap_eV": 4.6, "gap_type": "direct", "valence_top_at": "zone-boundary point k = (0.5, 0.5, 0)", "conduction_bottom_at": "zone-boundary point k = (0.5, 0.5, 0)", "least_direct_gap_eV": 4.6, "band_gap_with_spin_orbit_eV": 4.59}, "structure": {"cell": {"a": 14.041, "b": 7.426, "c": 14.165, "beta": 99.35}, "sites": [["N", "4a", 0, 0.0359, 0], ["N", "4a", 0.0292, 0.0609, 0.9152], ["N", "4a", 0.2829, 0.2673, 0.5237], ["N", "4a", 0.3537, 0.2025, 0.4803], ["H", "4a", 0.022, 0.0829, 0.2845], ["H", "4a", 0.0982, 0.1925, 0.7573], ["H", "4a", 0.1045, 0.4176, 0.7982], ["H", "4a", 0.1392, 0.3612, 0.4823], ["H", "4a", 0.1779, 0.2803, 0.3021], ["H", "4a", 0.2005, 0.1554, 0.0195], ["H", "4a", 0.1773, 0.4302, 0.6481], ["H", "4a", 0.2195, 0.0868, 0.9039], ["H", "4a", 0.1991, 0.0786, 0.6491], ["H", "4a", 0.2319, 0.3174, 0.9373], ["H", "4a", 0.2759, 0.4337, 0.1275], ["H", "4a", 0.2781, 0.4586, 0.7397], ["H", "4a", 0.2878, 0.1206, 0.7511], ["H", "4a", 0.3181, -0.0053, 0.6533], ["H", "4a", 0.3648, 0.1599, 0.3366], ["H", "4a", 0.4248, 0.3268, 0.0546], ["H", "4a", 0.4273, 0.1702, 0.8796], ["H", "4a", 0.492, 0.194, 0.2754], ["Mo", "4a", 0.0004, 0.3085, 0.083], ["C", "4a", 0.0041, 0.0783, 0.3556], ["C", "4a", 0.0685, 0.2888, 0.8029], ["C", "4a", 0.0851, 0.2278, 0.9064], ["C", "4a", 0.1915, 0.194, 0.9443], ["C", "4a", 0.2035, 0.3071, 0.4603], ["C", "4a", 0.2247, 0.2678, 0.3702], ["C", "4a", 0.2556, 0.4448, 0.6626], ["C", "4a", 0.2754, 0.1071, 0.6734], ["C", "4a", 0.3195, 0.2041, 0.3867], ["C", "4a", 0.3057, 0.2813, 0.6296], ["C", "4a", 0.4547, 0.3774, -0.0057], ["C", "4a", 0.4557, 0.2994, 0.9047], ["O", "4a", 0.049, 0.3558, 0.9637], ["O", "4a", 0.0988, 0.2325, 0.1605], ["O", "4a", 0.4056, 0.3039, 0.6505], ["O", "4a", 0.487, 0.0314, 0.1075]], "relaxed_in": "r²SCAN+rVV10", "starting_structure": "a measured one from the Crystallography Open Database"}, "ground_state": {"method": "r²SCAN+rVV10", "program": "dft", "energy_above_hull_meV_per_atom": 192, "band_gap_eV": 3.74, "magnetic_order": "none"}, "notes_on_the_results": {"notes": ["The conduction bands are as low at the zone-boundary point k = (0.5, 0.5, −0.5), to within 0.01 eV.", "The gap with spin–orbit coupling is HSE06's, less the 0.01 eV that the coupling takes from the gap in r²SCAN on this structure.", "The remaining notes are on the crystal's structure and ground state.", "Its volume ends 6% smaller than in the measured structure from which it began. The calculation leaves out thermal and zero-point expansion."]}, "run_times": {"this_property": ["HSE06 single point with band energies (78 atoms, 9 k-points, bands at 5 k-points): 81 s on 16 vCPUs (Intel Xeon).", "r²SCAN single point, 2 runs (78 atoms): 8 s (18 k-points) and 87 s (64 k-points) on 16 vCPUs.", "r²SCAN single point with band energies, 2 runs (78 atoms, 18 k-points): 25 s (bands at 50 k-points) and 65 s (bands at 44 k-points) on 16 vCPUs.", "r²SCAN+SOC single point with band energies (78 atoms, 18 k-points, with a search for the band edges over many further k-points): 5.6 min on 16 vCPUs (Intel Xeon).", "Together these used 2.7 vCPU-hours.", "Of these, the runs added for a study of the band edges with spin–orbit coupling (methods run: r²SCAN, r²SCAN+SOC) used 2.3 vCPU-hours.", "A calculation may also rest on runs that weren't added for it."]}}